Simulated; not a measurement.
{"material": "amorphous Zr₆₆Pd₂₁N₁₃", "nominal_atomic_percent": {"N": 13.0, "Pd": 21.0, "Zr": 66.0}, "how_its_cells_were_made": "The learned potential PET-MAD-S 1.6 cooled 6 melts of about 100 atoms (starting temperature 3500 to 3700 K) at 77 to 82 K/ps, with its pressure corrected to DFT's, to 45% of their starting temperature, and then to 300 K in a few ps. VASP, in r²SCAN at one k-point, without spin, then relaxed each glass's atoms and volume at 0 K. Springs keep nitrogen atoms from pairing while a cell is hot, so a real melt might lose that nitrogen as gas. So fast a quench leaves more disorder than a real glass has, and the composition may really crystallise or unmix.", "cell": "Number 1 of 6. One cell's values scatter about the glass's.", "atoms_in_the_cell": {"N": 12, "Pd": 21, "Zr": 65}, "structure": {"method": "A learned potential's quench, relaxed in r²SCAN by VASP.", "cubic_cell_side_angstrom": 12.338, "positions_angstrom": {"N": [[4.03, 10.29, 1.46], [9.21, 11.92, 10.87], [8.94, 0.96, 2.62], [3.28, 0.63, 1.78], [10.12, 2.98, 0.99], [11.81, 7.03, 0.56], [5.77, 3.11, 4.65], [11.37, 11.6, 5.9], [5.89, 5.95, 3.51], [5.8, 0.3, 4.08], [0.1, 1.19, 8.42], [0.87, 8.13, 3.34]], "Pd": [[3.85, 6.09, 6.94], [2.83, 4.11, 2.21], [7.53, 5.25, 0.24], [8.3, 1.96, 8.33], [11.07, 6.25, 9.1], [11.91, 11.76, 1.59], [1.61, 5.86, 9.05], [4.93, 8.63, 7.08], [0.28, 8.96, 9.47], [7.0, 7.94, 12.29], [9.16, 9.68, 1.54], [2.21, 12.24, 5.57], [1.87, 3.37, 10.38], [9.96, 5.24, 4.06], [4.28, 1.56, 10.31], [11.68, 5.12, 6.4], [9.76, 8.76, 9.03], [7.71, 8.95, 6.95], [5.58, 11.41, 10.17], [3.59, 9.52, 4.96], [2.38, 2.57, 4.78]], "Zr": [[10.37, 0.97, 9.53], [5.93, 0.87, 8.13], [6.28, 9.06, 9.39], [9.76, 3.21, 5.91], [0.78, 10.14, 4.64], [10.26, 7.93, 11.74], [5.29, 3.62, 12.33], [4.08, 4.04, 8.95], [9.24, 4.47, 8.28], [10.32, 11.78, 3.81], [1.32, 8.25, 11.81], [0.19, 7.66, 7.25], [2.64, 11.03, 10.18], [1.0, 6.26, 1.95], [0.2, 11.35, 8.03], [3.13, 8.05, 9.09], [6.84, 3.93, 9.79], [7.93, 2.7, 1.41], [2.05, 11.16, 0.76], [0.65, 0.8, 10.77], [1.88, 4.32, 6.77], [0.34, 4.18, 3.94], [8.08, 7.02, 2.36], [2.17, 7.12, 4.89], [8.37, 6.6, 10.15], [4.03, 11.55, 3.31], [8.62, 9.28, 4.14], [5.91, 9.39, 2.1], [4.6, 1.38, 5.63], [7.8, 10.5, 11.83], [11.13, 10.68, 11.05], [7.33, 4.47, 3.87], [9.75, 3.55, 11.21], [2.85, 5.53, 11.85], [12.15, 3.34, 8.71], [5.33, 6.4, 10.68], [4.9, 6.33, 1.71], [7.61, 1.58, 4.45], [7.37, 1.13, 11.04], [10.52, 2.37, 3.14], [8.43, 11.06, 8.89], [6.44, 11.08, 5.58], [2.77, 8.7, 2.31], [12.31, 5.51, 11.33], [10.44, 9.7, 6.46], [5.86, 7.64, 4.71], [10.4, 5.27, 1.41], [11.82, 8.98, 1.8], [12.2, 1.33, 5.97], [9.85, 0.68, 0.43], [12.3, 2.99, 0.68], [3.79, 10.99, 7.41], [11.41, 7.46, 4.43], [9.26, 0.14, 6.53], [2.86, 2.09, 0.26], [6.43, 3.59, 6.71], [2.35, 1.37, 8.12], [9.19, 6.79, 6.38], [4.96, 12.08, 0.39], [6.43, 6.31, 7.85], [4.97, 2.01, 2.7], [4.26, 9.09, 11.9], [7.25, 11.98, 2.4], [1.32, 1.07, 2.86], [4.31, 4.69, 4.49]]}}, "density": {"method": "The volume that VASP's r²SCAN gave after the learned potential's quench.", "known_error": "Against 31 measured amorphous metals it was 3% high on average, and its root-mean-square error in a change was 9%.", "g_per_cm3": 7.37}, "resistivity": {"method": "Calculated by the Kubo–Greenwood formula, in r²SCAN without spin, by our plane-wave PAW DFT code, at 500 eV on a shifted 3×3×3 mesh. The formula's delta function is broadened to a half-width of 0.1 eV at 1/e of its height. The conductivity is averaged over the axes. The structure is VASP's relaxed one, with no thermal motion, so the temperature enters only by the Fermi function. Spin–orbit coupling, localisation beyond the cell, and a real sample's impurities, voids and surfaces are left out.", "known_error": "It narrowly missed our bar on 93 measured amorphous metals with under 40% of Mn, Fe and Co. It was about 10% low on average, and the root-mean-square error of the logarithm was 26% (32% among films), against 53% for one constant. By a split made afterwards, the 71 that are based on transition metals give 21% against 28%, with 83% of clearly different pairs in the right order, where our bar is 85%. All ten that measure over 300 µΩ cm came out at 0.4 to 0.7 of that. Only one of the 93 held nitrogen, and none was a boride or phosphide of an early transition metal.", "at_300_k_microohm_cm": 199.0, "at_other_broadenings_microohm_cm": {"0.05 eV": 218.0, "0.2 eV": 200.0, "0.4 eV": 188.0}, "notes_on_the_results": {"cautions": ["Among the checked alloys that were calculated at 100 to 200 µΩ cm, one constant did as well as this method (22%), so a small difference from another such alloy may not be real."]}}, "density_of_states": {"method": "Our sums over the same levels, in r²SCAN without spin, by our plane-wave PAW DFT code, each broadened by exp(−x²/s²) with s = 0.15 eV, and counting both spins.", "known_error": "It wasn't checked against measurements. A measured Sommerfeld coefficient is larger than the bare one, by the electrons' coupling to vibrations and spins.", "at_the_fermi_level_per_ev_and_atom": 0.74}, "run_times": ["r²SCAN ground state and Kubo–Greenwood sums in our DFT code (98 atoms): 314 s on 16 vCPUs (AMD EPYC)."]}